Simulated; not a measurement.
{"formula": "(NH4)2HAsO4", "space_group": "P2_1/c", "property": "spin–orbit splittings at the band edges", "method": {"name": "r²SCAN with spin–orbit coupling", "program": "dft", "known_error": "In our tests on 11 semiconductors with no atom heavier than tellurium, r²SCAN's split-off energies were typically 5% under the measured ones (in Carrier and Wei, arXiv:cond-mat/0403409), while its gaps are usually too narrow, and its spin splittings have had only one test against measurement (Sakano et al., arXiv:1205.3005)."}, "notes": ["The bands, and so the gap, were made self-consistent with spin–orbit coupling, with no atom moved.", "The crystal has an inversion, which with time reversal keeps every level twofold, so no band's spins are split.", "The remaining notes are on the crystal's structure and ground state.", "In a crystal of molecules, the gap in r²SCAN+rVV10 was typically 35 to 45% narrower than by G₀W₀ in our tests."], "structure": {"cell": {"a": 10.895, "b": 6.826, "c": 7.955, "beta": 109.17}, "sites": [["N", "4e", 0.0499, 0.1148, 0.2074], ["N", "4e", 0.3772, 0.1159, 0.1547], ["H", "4e", 0.0014, 0.1201, 0.2995], ["H", "4e", 0.0166, 0.6632, 0.4119], ["H", "4e", 0.0841, -0.0237, 0.1949], ["H", "4e", 0.1259, 0.2162, 0.2445], ["H", "4e", 0.3277, 0.6197, 0.9425], ["H", "4e", 0.3238, 0.1094, 0.0194], ["H", "4e", 0.333, 0.2142, 0.2154], ["H", "4e", 0.3809, -0.0216, 0.2114], ["H", "4e", 0.4707, 0.1646, 0.1684], ["As", "4e", 0.2523, 0.6036, 0.1845], ["O", "4e", 0.1136, 0.7313, 0.108], ["O", "4e", 0.2375, 0.1008, 0.7929], ["O", "4e", 0.2976, 0.5141, 0.0088], ["O", "4e", 0.3742, 0.7544, 0.8121]], "relaxed_in": "r²SCAN+rVV10", "starting_structure": "a measured one from the Crystallography Open Database"}, "values": {"r²SCAN_gap_without_the_coupling_eV": 4.85, "r²SCAN_gap_with_the_coupling_eV": 4.85, "valence_top_at": "Γ", "conduction_bottom_at": "Γ", "valence_spin_splitting_meV": 0, "valence_spin_splitting_coefficient_α_eV_Å": 0, "conduction_spin_splitting_meV": 0, "conduction_spin_splitting_coefficient_α_eV_Å": 0}, "ground_state": {"method": "r²SCAN+rVV10", "program": "dft", "energy_above_hull_meV_per_atom": 8, "magnetic_order": "none"}, "notes_on_the_results": {"notes": ["Without the coupling, neither edge is a threefold level that lies clear of the other bands, so no split-off energy is given."]}, "run_times": {"this_property": ["r²SCAN single point, 2 runs (64 atoms): 8 s (18 k-points) and 13 s (72 k-points) on 16 vCPUs (Intel Xeon).", "r²SCAN single point with band energies, 2 runs (64 atoms, 18 k-points): 12 s (bands at 5 k-points) and 26 s (bands at 55 k-points) on 16 vCPUs (Intel Xeon).", "r²SCAN+SOC single point with band energies (64 atoms, 18 k-points, with a search for the band edges over many further k-points): 53 s on 16 vCPUs (Intel Xeon).", "Together these used 30 vCPU-minutes."]}}